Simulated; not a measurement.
{"property": "core-level binding energies and their shifts (XPS)", "surface": "bare α-Al₂O₃(0001)", "species": "RuCp2 (bis(cyclopentadienyl)ruthenium), adsorbed whole. Its Ru is bonded to 1 Al of the surface.", "structure_from": "r²SCAN+rVV10 in our DFT code relaxed it, after a search with a learned potential. It's the lowest structure found in which the adsorbate stays whole, and its reactions, which may lead lower, weren't searched for. In that functional it lies at -1.36 eV from the clean slab and the free adsorbate.", "series": ["Core levels after adsorption of compounds of Ru on bare α-Al₂O₃(0001), changing the ligands", "Core levels after adsorption of the compounds MCp2 on bare α-Al₂O₃(0001), changing the central atom M", "Core levels after adsorption of RuCp2 on bare oxides, changing the oxide", "Core levels after adsorption of RuCp2 on bare Al₂O₃, changing its form and face", "Core levels after adsorption of RuCp2 on α-Al₂O₃(0001), changing how the surface is ended"], "slab": "The slab was cut from the bulk crystal, with 4 Al–O₃–Al layers, of which the lowest is held. Its back is bare and relaxed. Here its cell has 56 Al, 84 O, Ru, 10 C and 10 H in all, on 1.37 nm², which makes 0.73 of the added species per nm².", "definition": "A binding energy is the energy that takes one electron out of that atom's core shell, with the other electrons relaxed and the nuclei held, as in the main line of an X-ray photoelectron spectrum (XPS). It counts from the clean face's vacuum level, with the substrate's own lines held where they are on the clean face, as spectra are aligned in practice. A measured spectrum counts from the sample's Fermi level, and so lies several eV lower, so it's the distances between the lines here, the substrate's included, that compare with one. A shift is this line less the other, so that a positive one is a higher binding energy. Its initial-state part is the change in the depth of the shell's Kohn–Sham level without a hole, and its final-state part is the rest, which is negative where the hole is better screened. Satellites, multiplets and vibrations are left out.", "method": "Plane-wave PAW DFT in VASP 6.6.1, in r²SCAN, HSE06 and PBEsol, all on that one structure, with a cutoff of 450 eV, real-space projectors, Gaussian smearing of 0.05 eV, the Γ point, and the Coulomb kernel cut off across the vacuum. The PAW files are Al_GW, O, Ru, C and H. Each energy is the difference of two self-consistent total energies, with and without the hole (ΔSCF). The hole is spherical and has no spin, and the rest of the core is frozen. The runs have no spin. The electron leaves the slab. Our own classical correction turns the thin slab, with a hole in every cell, into a thick solid with one hole. It treats the hole as a charge in a layered dielectric (after Komsa and Pasquarello, Phys. Rev. Lett. 110, 095505, 2013), whose permittivity is the slab's own answer to a field in r²SCAN. With a hole the bands' fillings are held, with few or no empty bands, so VASP's warnings of too few bands and of their order are expected. The energy is minimised until a step gains under 3 meV, or for at most 16 steps (twice, if those still gain over 30), in PBEsol from the ground state's orbitals, and then in each other functional from the last one's. That aims at the state which grows out of the ground state, though where the hole pulls an empty level down, electrons can drift into it. Charges are Bader's, from critic2, and count the hole's own. They're only a rough guide to a shift, since a hole makes its atom's basin swell, and the border between two atoms of one element moves easily. So a species' gain of Bader electrons overstates what the hole draws from the slab, most of all where its atom is bonded to the surface. A bond here is a distance within about 0.4 Å of the sum of two covalent radii.", "scale": "The calculation gives only differences, so each functional is made to match one measured line of each element, which no shift depends on: Ru 3d5/2 at 280 eV from the Fermi level in ruthenium (as given by the X-Ray Data Booklet), with HSE06 made to match r²SCAN on RuCp2 gas instead; C 1s at 290.84 eV in CH4 gas (as given by Wang and Chong, 2025); Al 2p3/2 at 72.7 eV from the Fermi level in aluminium (as given by Preobrajenski et al., 2021), with HSE06 made to match r²SCAN on AlCl3 gas instead; O 1s at 539.9 eV in H2O gas (as given by Ozaki et al., 2016). ", "known_errors": "Our lab check was on OH, water and small molecules on oxides, half of them on TiO₂. r²SCAN missed 14 measured shifts between two lines of one element in one sample by 0.30 eV on average, or 11% of their mean size (HSE06 by 0.31 eV and PBEsol by 0.29 eV), and by 1.1 at most, and had the right sign in 14 of the 14 of 0.2 eV or more. It missed 4 distances between lines of unlike elements by 0.34 eV on average, or 0.16% (HSE06 by 0.26 eV and PBEsol by 0.53 eV), and by 0.5 at most. That met our own marks. It had no case like this one, with such a species on this sort of substrate, so these values' errors may be larger. A transition metal's own line in a compound is less sure: r²SCAN missed 6 measured shifts of Ti, Cr, Fe and Co between gases by 0.45 eV on average, or 18% (HSE06 by 0.30 eV). The scale of Ru and Al is set in a metallic crystal, and carries over to other materials less well. On such scales r²SCAN's binding energies of gases were off from measurements by -0.1 to +0.1 eV for Sn, -1.2 to -0.3 eV for Ti, -1.1 to -0.3 eV for Cr, +0.3 to +0.4 eV for Fe and +0.2 to +0.9 eV for Co (at most 0.3%), and no other element was tested. A distance between such a line and another element's has that error too, and shifts between like compounds should be surer. On the molecules by which we chose the PAW files, r²SCAN's shifts differed on average from those of all-electron PySCF, whose whole core relaxes, by 0.34 eV for Ru (5%; 3 molecules; 0.07 eV in the final-state part alone), 0.05 eV for C (1%; 10 molecules; 0.03 eV in the final-state part alone), 0.15 eV for Al (6%; 6 molecules; 0.09 eV in the final-state part alone) and 0.03 eV for O (2%; 8 molecules; 0.05 eV in the final-state part alone). In tests on a few insulators and semiconductors, a line moved by 0.03 eV on average and 0.16 at most with the holes twice as far apart, at the same coverage (21 holes, in PBEsol); by 0.03 eV on average and 0.10 at most with a thicker slab (9 holes, in PBEsol); by 0.01 eV on average and 0.08 at most with a finer k-mesh (15 holes, in PBEsol); by 0.03 eV on average and 0.13 at most with a cutoff of 600 eV and exact projectors (9 holes, in r²SCAN). Between our thin slabs of one compound, the distance of the substrate's own lines from each other varies by up to about 0.4 eV (0.7 in SrTiO₃). No shift of a surface species from a free molecule was checked against measurements, and such a one also has the error of the face's vacuum level. The lines are for this coverage, and include the field of the species in the other cells. In three PBEsol tests outside metals, a quarter of the coverage moved a line by 0.14 to 0.37 eV, or 14 to 27% of the species' change to the vacuum level. A line also depends on its structure: bonds 0.02 Å shorter moved one molecule's Hf 4f by 0.22 eV.", "substrate": {"about": "Its own lines are of a hole on one atom near the clean slab's middle, which is only 3 Å under its outermost atoms, moved by their initial-state shifts to the mean of that element's atoms there.", "binding_energy_eV": {"Al 2p3/2": {"r²SCAN": 78.69, "HSE06": 78.57, "PBEsol": 78.47}, "O 1s": {"r²SCAN": 535.34, "HSE06": 535.24, "PBEsol": 535.46}}, "electronic_permittivity_in_the_slab's_middle_in_r²SCAN": 3.2, "change_of_the_vacuum_level_from_the_clean_face's_in_r²SCAN_eV": -0.89}, "lines": [{"line": "Ru 3d5/2", "atom": "Ru1", "which_is": "Ru in RuCp2, bonded to 10 C, and to Al of the surface", "atoms_like_it_with_itself": 1, "bond_lengths_ang": {"C": "2.17 to 2.22", "surface Al": [2.88]}, "height_over_the_clean_face's_outermost_heavy_atom_ang": 3.3, "binding_energy_eV": {"r²SCAN": 286.3, "HSE06": 286.28, "PBEsol": 286.2}, "shifts": [{"from": "free RuCp2's Ru bonded to 10 C", "eV": {"r²SCAN": 0.54, "HSE06": 0.51, "PBEsol": 0.48}, "initial-state_part_in_r²SCAN_eV": 1.48, "final-state_part_in_r²SCAN_eV": -0.94}], "in_r²SCAN": {"bader_charge_without_and_with_the_hole_e": [0.35, 0.18], "species'_gain_of_bader_electrons_with_the_hole": 0.11, "correction_for_the_hole's_images_already_included_eV": 2.67}}, {"line": "C 1s", "atom": "C2", "which_is": "C in RuCp2, bonded to H, 2 C and Ru", "atoms_like_it_with_itself": 10, "bond_lengths_ang": {"H": [1.08], "C": [1.42, 1.43], "Ru": [2.19]}, "height_over_the_clean_face's_outermost_heavy_atom_ang": 3.9, "binding_energy_eV": {"r²SCAN": 290.35, "HSE06": 290.4, "PBEsol": 290.44}, "shifts": [{"from": "free RuCp2's C bonded to H, 2 C and Ru", "eV": {"r²SCAN": 0.26, "HSE06": 0.23, "PBEsol": 0.22}, "initial-state_part_in_r²SCAN_eV": 1.0, "final-state_part_in_r²SCAN_eV": -0.74}], "in_r²SCAN": {"bader_charge_without_and_with_the_hole_e": [-0.14, -1.24], "species'_gain_of_bader_electrons_with_the_hole": 0.09, "range_of_the_like_atoms'_initial-state_shifts_from_this_one_eV": [-0.26, 0.17], "correction_for_the_hole's_images_already_included_eV": 2.71}}, {"line": "Al 2p3/2", "atom": "Al3", "which_is": "surface Al bonded to 3 O, and to Ru of the species", "atoms_like_it_with_itself": 1, "bond_lengths_ang": {"O": [1.74, 1.74, 1.74], "species Ru": [2.88]}, "height_over_the_clean_face's_outermost_heavy_atom_ang": 0.5, "binding_energy_eV": {"r²SCAN": 78.23, "HSE06": 78.25, "PBEsol": 78.15}, "shifts": [{"from": "the substrate's own line", "eV": {"r²SCAN": -0.46, "HSE06": -0.33, "PBEsol": -0.32}, "initial-state_part_in_r²SCAN_eV": -0.27, "final-state_part_in_r²SCAN_eV": -0.19}], "in_r²SCAN": {"bader_charge_without_and_with_the_hole_e": [2.41, 2.46], "correction_for_the_hole's_images_already_included_eV": 2.44}}], "agreement_of_the_functionals": {"shifts_whose_sign_they_agree_on": 3, "shifts_whose_sign_they_disagree_on": 0, "their_mean_span": "0.08 eV, or 19% of the shifts' mean size"}, "clean_face's_top_atoms'_binding_energies_in_r²SCAN_eV": ["Al bonded to 3 O, 0.0 Å deep: 79.04", "Al bonded to 6 O, 1.0 Å deep: 78.19", "Al bonded to 6 O, 1.3 Å deep: 78.65"], "structure": {"about": "In Å, with z along the outward normal. The atoms with lines are numbered, and the rest of the species and the slab's nearest atoms follow.", "cell_ang": [[12.576, 0.0, 0.0], [-6.288, 10.891, 0.0], [0.0, 0.0, 23.0]], "atoms": ["Ru1 0.00 0.00 0.00", "C2 0.85 1.94 0.55", "Al3 -0.06 0.02 -2.88", "C 1.46 -1.52 0.58", "C 1.03 -1.82 -0.74", "C -0.39 -2.07 -0.69", "C -0.82 -1.92 0.65", "C 0.33 -1.59 1.44", "H 2.47 -1.29 0.87", "H 1.64 -1.90 -1.62", "H -1.01 -2.36 -1.53", "H -1.82 -2.04 1.02", "H 0.33 -1.39 2.50", "C 0.33 2.05 -0.77", "C -0.23 1.62 1.42", "C -1.43 1.53 0.64", "C -1.09 1.79 -0.71", "H 0.88 2.34 -1.66", "H 1.88 2.08 0.84", "H -0.16 1.46 2.48", "H -2.41 1.29 1.01", "H -1.77 1.84 -1.54", "O 1.46 -0.55 -3.49", "O -0.32 1.62 -3.52", "O -1.32 -1.01 -3.49", "O 2.23 2.07 -3.46", "O -2.97 1.00 -3.46", "O 0.56 -2.99 -3.49", "O 3.12 -2.59 -3.46", "O 0.61 4.08 -3.47", "O -2.06 -3.66 -3.47", "O -2.25 3.60 -3.48", "Al -1.83 2.07 -4.35", "Al -0.95 -2.53 -4.35", "Al 0.83 2.58 -4.63", "Al 1.71 -2.02 -4.63", "Al 2.59 0.54 -4.33", "Al -2.72 -0.49 -4.60", "O -1.60 0.66 -5.65", "O 0.15 -1.62 -5.65", "O 1.25 1.03 -5.65", "Al 3.54 3.14 -3.42", "Al -3.65 -3.09 -3.40", "Al 4.43 -1.53 -3.40", "Al -4.55 1.58 -3.41", "Al 0.84 -4.65 -3.40"]}, "run_times": ["the ground state of a slab in VASP, in PBEsol and then r²SCAN and then HSE06, with its answer to a field (161 atoms): 2,230 s on 16 vCPUs (AMD EPYC).", "a core hole of a slab in VASP, in PBEsol and then r²SCAN and then HSE06, 3 runs (161 atoms): 1,251 to 2,143 s each on 16 vCPUs (AMD EPYC, Intel Xeon)."]}